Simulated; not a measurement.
{"formula": "WMo2S6", "space_group": "P3m1", "property": "Raman spectrum", "method": {"name": "harmonic modes at Γ, from force constants by displacements in r²SCAN+rVV10, and Born charges and Raman tensors by perturbation theory in r²SCAN, with Placzek's formula for a powder's areas at 532 nm and 300 K, off resonance", "program": "The DFT code, with our own scripts for the modes, their symmetries and their areas", "known_error": "In our tests on 40 insulators, half of 110 measured Raman lines were met within 1.4%, and nine in ten within 7%; the line of largest area was the one that is measured strongest in 8 of 10 crystals (whose spectra we took from memory), and no efficiency was set against a measured one."}, "notes": ["Strongest means of largest area. Widths aren't calculated, and a narrow line may stand taller.", "Only a few kinds of bond are examined in naming a mode's motion, so it may also stretch others.", "Polar modes are given at their transverse frequencies, with only the Raman area that is scattered within about 15 cm⁻¹ of those. Their longitudinal and oblique waves scatter at other frequencies, and are left out of the lines, the total and the shares.", "Stability away from Γ wasn't calculated.", "The values leave out spin–orbit coupling."], "caution": "Some of these results are doubtful; see the notes after them.", "values": {"lines_allowed_by_symmetry": 16, "strongest_line_cm-1": 384, "strongest_line_percent_of_area": 24, "strongest_line_efficiency_1e-9_per_cm_per_sr": 800, "total_efficiency_1e-9_per_cm_per_sr": 3300, "lines": [{"frequency_cm-1": 5, "symmetry": "E", "area_percent_of_strongest": null, "kinetic_energy_and_motion": "S 34%, W 33%, Mo 33%"}, {"frequency_cm-1": 26, "symmetry": "E", "area_percent_of_strongest": null, "kinetic_energy_and_motion": "Mo 53%, S 38%"}, {"frequency_cm-1": 37, "symmetry": "A1", "area_percent_of_strongest": null, "kinetic_energy_and_motion": "W 40%, S 32%, Mo 28%"}, {"frequency_cm-1": 46, "symmetry": "A1", "area_percent_of_strongest": null, "kinetic_energy_and_motion": "Mo 59%, S 39%"}, {"frequency_cm-1": 285, "symmetry": "E", "area_percent_of_strongest": "<1", "kinetic_energy_and_motion": "S 100%; stretches Mo–S"}, {"frequency_cm-1": 286, "symmetry": "E", "area_percent_of_strongest": "<1", "kinetic_energy_and_motion": "S 100%; stretches Mo–S"}, {"frequency_cm-1": 296, "symmetry": "E", "area_percent_of_strongest": "<1", "kinetic_energy_and_motion": "S 100%; stretches W–S"}, {"frequency_cm-1": 356, "symmetry": "E", "area_percent_of_strongest": 76, "kinetic_energy_and_motion": "S 74%, W 26%; stretches W–S"}, {"frequency_cm-1": 384, "symmetry": "E", "area_percent_of_strongest": 100, "kinetic_energy_and_motion": "S 60%, Mo 40%; stretches Mo–S"}, {"frequency_cm-1": 384, "symmetry": "E", "area_percent_of_strongest": 79, "kinetic_energy_and_motion": "S 60%, Mo 40%; stretches Mo–S"}, {"frequency_cm-1": 411, "symmetry": "A1", "area_percent_of_strongest": "<1", "kinetic_energy_and_motion": "S 100%; stretches Mo–S"}, {"frequency_cm-1": 414, "symmetry": "A1", "area_percent_of_strongest": 82, "kinetic_energy_and_motion": "S 100%; stretches Mo–S"}, {"frequency_cm-1": 424, "symmetry": "A1", "area_percent_of_strongest": 71, "kinetic_energy_and_motion": "S 100%; stretches W–S"}, {"frequency_cm-1": 440, "symmetry": "A1", "area_percent_of_strongest": "<1", "kinetic_energy_and_motion": "S 75%, W 25%; stretches W–S"}, {"frequency_cm-1": 471, "symmetry": "A1", "area_percent_of_strongest": "<1", "kinetic_energy_and_motion": "S 60%, Mo 40%; stretches Mo–S"}, {"frequency_cm-1": 473, "symmetry": "A1", "area_percent_of_strongest": "<1", "kinetic_energy_and_motion": "S 61%, Mo 39%; stretches Mo–S"}], "optical_modes_by_where_symmetry_allows_them": {"Raman and infrared": "8A1 + 8E"}, "mean_electronic_permittivity": 10.83}, "structure": {"cell": {"a": 3.171, "c": 19.266}, "sites": [["W", "1a", 0, 0, 0], ["Mo", "1a", 0, 0, 0.3538], ["Mo", "1b", "1/3", "2/3", 0.6765], ["S", "1a", 0, 0, 0.5958], ["S", "1a", 0, 0, 0.7573], ["S", "1b", "1/3", "2/3", 0.0811], ["S", "1b", "1/3", "2/3", 0.273], ["S", "1b", "1/3", "2/3", 0.4346], ["S", "1b", "1/3", "2/3", 0.9189]], "relaxed_in": "r²SCAN+rVV10", "starting_structure": "a calculated one from the Alexandria database"}, "ground_state": {"method": "r²SCAN+rVV10", "program": "dft", "energy_above_hull_meV_per_atom": 8, "magnetic_order": "none"}, "notes_on_the_results": {"notes": ["Its lines under 50 cm⁻¹ aren't counted among the strongest, in the shares or in the efficiencies. They lie close to the laser's own line, and their areas go nearly as the inverse square of an unsure frequency. As calculated, and in percent of the strongest line above 50 cm⁻¹, those areas are 211 at 5, 22 at 26, 8 at 37 and under 1 at 46 cm⁻¹.", "The line at 414 cm⁻¹ is 82% as strong as the strongest, so a small error could make them change places.", "A spectrum might not resolve the strongest and the line at 384.5 cm⁻¹. As one line, they would have an efficiency of 1424 × 10⁻⁹ per cm and steradian, but only vibrations that symmetry makes equal count as one line here.", "For the three strongest lines above 50 cm⁻¹, the sites with at least 15% of the kinetic energy are: Mo2 (40%), S2 (30%) and S1 (30%) in the E line at 384 cm⁻¹; S2 (26%), S1 (25%), S4 (23%) and S5 (22%) in the A1 line at 414 cm⁻¹; Mo1 (40%), S4 (30%) and S5 (30%) in the E line at 384 cm⁻¹. An element's sites are numbered in the structure's order.", "With a least direct gap of only 1.59 eV in r²SCAN+rVV10, the Raman strengths are rough, and in our test a gap of 1.2 eV gave ZnO the wrong strongest line. They grow fast as a gap narrows, so any error in the gap shows in them, and a laser of 2.33 eV that is near the real gap, or above it, gives other strengths, by resonance.", "The lowest frequency is too near zero to tell whether the crystal would distort, since for such a vibration a real one under 20 cm⁻¹ can't be told from an imaginary one.", "The remaining notes are on the crystal's structure and ground state.", "In a separate calculation of its elastic constants at 0 K, a strain lowered the structure's energy, so it came out mechanically unstable. These values are for it undistorted.", "At its size, the gap in r²SCAN+rVV10 is typically 20 to 40% too narrow, by our tests, and can be under half the real one."]}, "run_times": {"this_property": ["r²SCAN+rVV10 finite-difference Γ-point phonons with their ground state (9 atoms, 144 k-points): 48 s on 16 vCPUs (AMD EPYC).", "r²SCAN DFPT permittivity and Born charges with their ground state (9 atoms, 144 k-points, further k-points of its own for the field's response): 19 s on 16 vCPUs (AMD EPYC).", "r²SCAN DFPT Raman tensors and χ⁽²⁾ with their ground state (9 atoms, 98 k-points, 507-point k-mesh for the density and further k-points of its own for the field's response): 2.5 min on 16 vCPUs (Intel Xeon).", "Together these used 57 vCPU-minutes."]}}